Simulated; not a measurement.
{"material": "RuO₂ on GaP(110)", "family": "semiconductors under one contact", "design": {"semiconductor": "GaP", "face": "(110)", "contact": "RuO2"}, "name": "RuO₂ on GaP(110)", "semiconductor": "GaP", "semiconductor_face": "(110)", "contact": "RuO2", "contact_structure": "rutile type", "contact_space_group": "P4_2/mnm", "spin": "none, so any magnetic order is left out", "terminating_element": null, "segregated_element": null, "method": "Periodic cells of alternating semiconductor and contact, each with two interfaces and its own orientation of the contact, which takes the strain. The learned potential PET-MAD chose each cell's endings and arrangement. Our DFT code then relaxed all but the semiconductor's middle in r²SCAN (PAW, 480 eV). A barrier joins r²SCAN's Fermi level to the bulk's HSE06 band edges through the electrostatic potential in that middle, with spin–orbit coupling in the valence edge. It and the interface energy are means of the cell's two interfaces. The interface energy is against the bulk semiconductor and the strained contact, whose strain energy is the learned potential's, at the chemical potentials given, which are in the middle of any range that is left free, and against the pure element for any added atoms. That with no reservoir has each cell at the potentials that favour it least, of those that the two crystals allow. A relaxation has settled once its forces are under 0.12 eV/Å and the next step promises under 0.03 eV, or once they are under 0.35 eV/Å and two steps have gained under 0.03 eV.", "check_against_measurements": {"summary": "The calculated electron barriers were compared with 84 published values, for cleanly laid metals and a few silicides on 16 semiconductors, and their difference between two semiconductors under one contact was 0.42 eV off (root mean square), or 0.38 eV without two partly finished cases. Diamond, SiC, GaN and ZnO were then set aside, as their barriers had been 0.6 to 1.2 eV off in separate checks of changing the contact, and on the other eleven it was 0.30 eV off, against 0.58 eV for predicting none, with barriers that were 0.16 eV too low on average, and nearly 0.4 eV on ZnS, ZnTe and CdTe. The difference between two contacts on one III–V crystal was worse than predicting none, and so was that between two nitrides or other such compounds on Si or Ge. On Ge, counting a later comparison, six of the seven contacts that were calculated under 0.35 eV measure 0.49 to 0.60. The ordered alloys, InAs, GaSb, AlSb, AlP, BP, BAs, BeTe, CdSe, the polar faces of CdS, compound contacts on any of these but Si and Ge, hole barriers, interface energies and the effect of changing the face are unchecked.", "properties": {"electron barrier": {"bar": "missed, with an error in a change of 0.42 eV, against a bar of 0.40 and 1.50 for predicting no change, once two partly finished cases are counted", "least_change_taken_as_resolved": "0.45 eV"}}, "failed": {"a barrier's change between two contacts on one III–V crystal": "an error in a change of 0.22 eV, against a bar of 0.40 and 0.17 for predicting no change", "a barrier's change between two nitrides or other such compounds on Si or Ge": "an error in a change of 0.36 eV, against a bar of 0.40 and 0.26 for predicting no change"}}, "notes": ["every interface is clean and at 0 K; the search lets the outer 3 to 4 Å of each crystal mix, which for a reactive metal can take up most or all of the contact, as that may be only 11 Å thick", "the search is short and can miss the lowest arrangement, and the barriers have no image lowering or band bending", "the k-mesh is shifted to leave out the zone's centre, so states at a band's very edge aren't sampled; a negative barrier means that the Fermi level lies in the band, and its size is rough", "VASP supplied the band edges' small steps from the k-mesh to the true extrema, and the spin–orbit shift"], "caution": "Some of these results are doubtful; see the notes after them.", "electron_barrier_eV": 1.23, "hole_barrier_eV": 1.01, "hse06_band_gap_eV": 2.23, "interface_energy_J_per_m2": -2.31, "interface_energy_with_no_reservoir_J_per_m2": -0.78, "values_are": "means over the cells", "cells_without_a_result": 0, "barrier_standard_error_eV": 0.14, "barrier_standard_error_is": "from the 0.14 eV by which such a contact's cells usually scatter", "chemical_potentials_against_the_elements_eV": {"Ga": -0.53, "P": -0.53, "Ru": -1.77, "O": -0.89}, "cells": [{"contact_face": "(100)", "contact_strains_percent": [1.3, -0.7], "area_angstrom2": 42.0, "formula": "Ga28O45P28Ru18", "electron_barrier_eV": 1.23, "hole_barrier_eV": 1.01, "interface_energy_J_per_m2": -2.31, "rough_electron_barriers_at_the_semiconductors_upper_and_lower_faces_from_the_field_in_its_middle_eV": [1.17, 1.28], "k_mesh": [6, 4, 1], "largest_force_eV_per_angstrom": 0.071, "relaxation_settled": true, "thickest_mixed_layer_angstrom": 1.3, "contact_atoms": 63, "contact_atoms_over_3.6_angstrom_from_the_semiconductors": 36, "structure_from_the_learned_potential": {"lattice_angstrom": [[0.0, 5.45, 0.0], [-7.707, 0.0, 0.0], [0.382, 1.683, 41.365]], "species": ["O", "O", "O", "O", "O", "O", "Ru", "Ru", "Ru", "O", "O", "O", "O", "O", "O", "Ga", "P", "Ga", "P", "O", "O", "Ga", "Ga", "P", "P", "P", "P", "Ga", "Ga", "Ga", "Ga", "P", "P", "Ga", "P", "Ga", "P", "Ga", "P", "Ga", "P", "Ga", "P", "Ga", "P", "Ga", "P", "Ga", "P", "Ga", "P", "Ga", "P", "Ga", "P", "Ga", "P", "Ga", "P", "Ga", "P", "P", "P", "Ga", "Ga", "Ga", "P", "P", "Ga", "O", "P", "Ga", "Ga", "P", "O", "O", "O", "O", "O", "O", "Ru", "Ru", "Ru", "O", "O", "O", "O", "O", "O", "Ru", "Ru", "Ru", "O", "O", "O", "O", "O", "O", "Ru", "Ru", "Ru", "O", "O", "O", "O", "O", "O", "Ru", "Ru", "Ru", "O", "O", "O", "O", "O", "O", "Ru", "Ru", "Ru"], "cartesian_positions_angstrom": [[-2.541, 0.506, -17.539], [-5.145, 4.067, -17.541], [0.012, 2.274, -17.489], [-5.124, 1.326, -17.073], [-2.532, 3.233, -16.948], [0.004, 4.98, -16.941], [-3.37, 1.578, -16.214], [-5.869, 5.181, -16.203], [-0.761, 3.378, -16.11], [-4.062, 5.348, -15.489], [-1.635, 1.826, -15.02], [-6.656, 3.543, -14.72], [-4.339, 2.577, -14.608], [-6.36, 0.966, -14.519], [-1.445, 4.357, -14.494], [-3.217, 4.676, -14.074], [-5.767, 2.365, -14.049], [0.014, 5.206, -13.548], [-1.513, 1.557, -13.444], [-2.761, 0.74, -13.012], [-4.504, 4.515, -12.758], [-5.824, 2.57, -11.589], [-1.803, 2.925, -11.532], [-7.549, 4.163, -11.464], [-3.942, 3.911, -11.372], [-1.91, 1.405, -9.677], [-5.8, 1.31, -9.624], [-3.83, 5.48, -9.616], [-0.007, 5.474, -9.542], [-5.763, 2.75, -7.733], [-1.929, 2.712, -7.707], [-3.832, 4.101, -7.7], [-0.009, 4.071, -7.673], [-3.855, 0.006, -5.768], [-5.776, 1.375, -5.8], [0.008, 0.008, -5.766], [-1.926, 1.357, -5.78], [-1.927, 2.725, -3.854], [-3.854, 4.088, -3.854], [-5.781, 2.725, -3.854], [0.0, 4.088, -3.854], [0.0, 0.0, -1.927], [-1.927, 1.362, -1.927], [-3.854, 0.0, -1.927], [-5.781, 1.362, -1.927], [-5.781, 2.725, 0.0], [0.0, 4.088, 0.0], [-1.927, 2.725, 0.0], [-3.854, 4.088, 0.0], [-3.854, 0.0, 1.927], [-5.781, 1.362, 1.927], [0.0, 0.0, 1.927], [-1.927, 1.362, 1.927], [-1.927, 2.725, 3.854], [-3.854, 4.088, 3.854], [-5.781, 2.725, 3.854], [0.0, 4.088, 3.854], [0.024, 0.004, 5.789], [-1.93, 1.327, 5.742], [-3.883, -0.004, 5.769], [-5.783, 1.386, 5.809], [-3.858, 4.063, 7.679], [-7.718, 4.07, 7.728], [-1.924, 2.761, 7.581], [-5.797, 2.716, 7.789], [-3.78, 5.581, 9.461], [-1.853, 1.417, 9.469], [-5.844, 1.176, 9.598], [-0.074, 5.372, 9.676], [-5.094, 3.539, 10.962], [-3.761, 4.226, 11.362], [-2.259, 2.468, 11.477], [-5.411, 1.827, 11.794], [-0.261, 4.998, 12.039], [-0.869, 3.587, 12.428], [-3.653, 1.575, 12.41], [-6.551, 5.228, 12.588], [-1.156, 0.688, 12.718], [-3.832, 4.476, 12.942], [-6.264, 2.491, 13.242], [-2.965, 0.549, 14.016], [-0.332, 2.316, 14.082], [-5.556, 4.151, 14.095], [-2.16, 2.13, 14.847], [-4.726, 0.352, 14.861], [-7.295, 3.896, 14.961], [-2.18, 4.875, 15.374], [-4.723, 3.071, 15.407], [-7.32, 1.199, 15.416], [-2.958, 3.262, 16.251], [-0.407, 5.065, 16.283], [-5.524, 1.45, 16.263], [-3.747, 1.655, 17.122], [-1.194, 3.46, 17.134], [-6.315, 5.286, 17.129], [-3.748, 4.375, 17.645], [-1.186, 0.741, 17.649], [-6.321, 2.556, 17.65], [-5.53, 4.167, 18.504], [-2.965, 0.534, 18.504], [-0.395, 2.35, 18.51], [-2.174, 2.141, 19.37], [-7.311, 3.962, 19.363], [-4.741, 0.326, 19.362], [-4.742, 3.054, 19.888], [-2.177, 4.868, 19.884], [-7.315, 1.234, 19.884], [-2.96, 3.26, 20.748], [-0.398, 5.075, 20.741], [-5.532, 1.44, 20.737], [-3.754, 1.649, 21.601], [-1.174, 3.466, 21.601], [-6.325, 5.282, 21.595], [-3.739, 4.38, 22.128], [-1.179, 0.741, 22.13], [-6.33, 2.542, 22.119], [-5.549, 4.16, 22.961], [-2.954, 0.549, 22.991], [-0.389, 2.349, 22.998]]}, "structure_relaxed_in_r2scan": {"lattice_angstrom": [[0.0, 5.45, 0.0], [-7.707, 0.0, 0.0], [0.377, 1.682, 41.357]], "species": ["O", "O", "O", "O", "O", "O", "Ru", "Ru", "Ru", "O", "O", "O", "O", "O", "O", "Ga", "P", "Ga", "P", "O", "O", "Ga", "Ga", "P", "P", "P", "P", "Ga", "Ga", "Ga", "Ga", "P", "P", "Ga", "P", "Ga", "P", "Ga", "P", "Ga", "P", "Ga", "P", "Ga", "P", "Ga", "P", "Ga", "P", "Ga", "P", "Ga", "P", "Ga", "P", "Ga", "P", "Ga", "P", "Ga", "P", "P", "P", "Ga", "Ga", "Ga", "P", "P", "Ga", "O", "P", "Ga", "Ga", "P", "O", "O", "O", "O", "O", "O", "Ru", "Ru", "Ru", "O", "O", "O", "O", "O", "O", "Ru", "Ru", "Ru", "O", "O", "O", "O", "O", "O", "Ru", "Ru", "Ru", "O", "O", "O", "O", "O", "O", "Ru", "Ru", "Ru", "O", "O", "O", "O", "O", "O", "Ru", "Ru", "Ru"], "cartesian_positions_angstrom": [[-2.534, 0.492, -17.537], [-5.136, 4.074, -17.543], [0.013, 2.276, -17.482], [-5.113, 1.34, -17.083], [-2.536, 3.222, -16.964], [0.016, 4.991, -16.937], [-3.356, 1.572, -16.233], [-5.863, 5.188, -16.22], [-0.763, 3.385, -16.125], [-4.065, 5.361, -15.482], [-1.641, 1.822, -15.028], [-6.648, 3.554, -14.734], [-4.332, 2.592, -14.629], [-6.367, 0.982, -14.528], [-1.437, 4.355, -14.493], [-3.217, 4.663, -14.081], [-5.762, 2.382, -14.069], [0.004, 5.234, -13.545], [-1.522, 1.552, -13.452], [-2.769, 0.732, -13.021], [-4.516, 4.515, -12.775], [-5.842, 2.568, -11.584], [-1.816, 2.93, -11.546], [-7.556, 4.168, -11.462], [-3.964, 3.904, -11.391], [-1.915, 1.409, -9.685], [-5.801, 1.306, -9.609], [-3.837, 5.468, -9.636], [-0.015, 5.473, -9.543], [-5.764, 2.753, -7.734], [-1.931, 2.706, -7.71], [-3.831, 4.102, -7.705], [-0.013, 4.07, -7.674], [-3.853, 0.002, -5.775], [-5.775, 1.373, -5.798], [0.005, 0.006, -5.772], [-1.927, 1.357, -5.776], [-1.927, 2.725, -3.854], [-3.854, 4.088, -3.854], [-5.781, 2.725, -3.854], [0.0, 4.088, -3.854], [0.0, 0.0, -1.927], [-1.927, 1.362, -1.927], [-3.854, 0.0, -1.927], [-5.781, 1.362, -1.927], [-5.781, 2.725, 0.0], [0.0, 4.088, 0.0], [-1.927, 2.725, 0.0], [-3.854, 4.088, 0.0], [-3.854, 0.0, 1.927], [-5.781, 1.362, 1.927], [0.0, 0.0, 1.927], [-1.927, 1.362, 1.927], [-1.927, 2.725, 3.854], [-3.854, 4.088, 3.854], [-5.781, 2.725, 3.854], [0.0, 4.088, 3.854], [0.026, 0.007, 5.794], [-1.93, 1.329, 5.743], [-3.883, -0.004, 5.774], [-5.78, 1.391, 5.813], [-3.852, 4.069, 7.688], [-7.713, 4.07, 7.725], [-1.919, 2.763, 7.583], [-5.793, 2.715, 7.806], [-3.776, 5.58, 9.479], [-1.851, 1.424, 9.468], [-5.846, 1.177, 9.606], [-0.081, 5.368, 9.678], [-5.112, 3.563, 10.973], [-3.76, 4.221, 11.366], [-2.27, 2.484, 11.478], [-5.412, 1.843, 11.802], [-0.268, 5.005, 12.057], [-0.888, 3.594, 12.437], [-3.65, 1.576, 12.413], [-6.561, 5.234, 12.607], [-1.155, 0.701, 12.724], [-3.834, 4.479, 12.945], [-6.274, 2.501, 13.252], [-2.971, 0.555, 14.032], [-0.334, 2.314, 14.1], [-5.544, 4.148, 14.109], [-2.159, 2.142, 14.848], [-4.735, 0.347, 14.876], [-7.289, 3.906, 14.968], [-2.179, 4.872, 15.361], [-4.716, 3.061, 15.397], [-7.316, 1.2, 15.415], [-2.96, 3.264, 16.25], [-0.407, 5.07, 16.272], [-5.526, 1.443, 16.268], [-3.74, 1.643, 17.121], [-1.188, 3.455, 17.132], [-6.313, 5.278, 17.134], [-3.744, 4.372, 17.633], [-1.18, 0.737, 17.632], [-6.317, 2.548, 17.644], [-5.525, 4.164, 18.509], [-2.959, 0.528, 18.506], [-0.389, 2.347, 18.509], [-2.174, 2.147, 19.362], [-7.315, 3.968, 19.362], [-4.747, 0.336, 19.358], [-4.741, 3.062, 19.88], [-2.18, 4.874, 19.882], [-7.316, 1.241, 19.881], [-2.955, 3.255, 20.736], [-0.391, 5.071, 20.736], [-5.528, 1.438, 20.73], [-3.746, 1.637, 21.595], [-1.17, 3.459, 21.607], [-6.32, 5.28, 21.602], [-3.741, 4.372, 22.114], [-1.169, 0.731, 22.127], [-6.325, 2.54, 22.112], [-5.551, 4.168, 22.966], [-2.958, 0.539, 22.974], [-0.391, 2.353, 22.994]]}}], "notes_on_the_results": {"notes": ["a negative interface energy may mean that the two crystals gain by reacting, or may come from where a free chemical potential was put in its range. The barrier is that of the arrangements found, and another search could give a different one", "the search could add or remove atoms at the chemical potentials given, as if from a reservoir, and the interface energy includes what that gained; had the two crystals been their only source, with pure elements left over, the same cells would give −0.78 J/m², or less if those elements reacted in turn"]}, "run_times": ["structure search with the learned potential PET-MAD, 2 runs (119 to 163 atoms): 719 to 1,136 s each on 16 vCPUs (AMD EPYC).", "r²SCAN relaxation in our DFT code (119 atoms): 81 s on 16 vCPUs (AMD EPYC).", "r²SCAN single point in our DFT code (119 atoms): 467 s on 16 vCPUs (AMD EPYC)."]}